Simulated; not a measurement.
{"material": "amorphous Be₀.₆Nd₀.₄O₁.₂ on InP", "family": "amorphous insulators on silicon, germanium and other cubic channels", "design": {"channel": "InP", "host": "Be", "guest": "Nd", "share": 0.4, "nitrogen": 0}, "what": "one cell of amorphous Be₀.₆Nd₀.₄O₁.₂", "formula": "Be33Nd22O66", "method": "Quenched from the melt with the learned potential PET-MAD, which also gave the vibrations, and relaxed with its cell in r²SCAN (our DFT code). The gap with vibrations is from one snapshot, so its difference from the gap at rest is noisy. A gap is at Γ. It passes over one filled level for every 20 anions, and up to as many empty ones that are spread over fewer than ten atoms. The optical permittivity is from r²SCAN in VASP.", "check_against_measurements": {"summary": "This method failed its check, against internal photoemission from one group on 12 channels and photoemission from seven groups on silicon. Between channels, a change in the insulator's conduction edge over the channel's valence edge was 0.68 eV off (root mean square), where 0.5 was allowed and predicting no change gives 0.70. A change of insulator was 0.69 eV off for electrons, against 0.64, and 0.87 for holes, against 0.92. Without silica, both were about twice as far off as predicting no change. Against internal photoemission, the conduction edges of insulators other than silica lay 0.5 eV too low on silicon, on average, and 0.5 eV too high on germanium. Barriers for holes were 0.7 eV too high on average, and Al₂O₃'s and HfO₂'s on silicon 0.9 to 2.3 eV too high. Nine of the alloy channels weren't compared, SiGe among them. The channel's gap, which the barrier for electrons subtracts, is unchecked, as are the density, the permittivity and the bonds.", "properties": {}}, "known_limit": "Where our DFT code holds a lanthanide's 4f shell in the core, it uses pslibrary's PAW files with an added f projector. That projector was set by agreement with VASP, so a repeat in VASP isn't wholly independent.", "caveats": ["The learned potential treated Nd as La. DFT has Nd with its 4f shell in the core, so the edges leave out any 4f levels.", "By our own rule, a cell is partly crystallised if its cations' strongest Bragg peak is over half a perfect crystal's. Glassy ones have 0.15 to 0.4 of it, and some lie between.", "The hybrid's gaps of these glasses can miss those of real films by about 2 eV either way. Silica's is 9.9 eV against a measured 8.9 (Afanas'ev and Stesmans, 2000)."], "quench_ps": 14.4, "partly_crystallised": false, "density_g_cm3": 5.212, "optical_permittivity_zz": 3.499, "gap_ev": {"r2scan": 4.524, "hse06": 5.575, "dielectric_dependent_pbe0": 6.648, "dielectric_dependent_pbe0_with_vibrations": 6.305}, "cations": {"Be": {"anions_around": 3.667, "median_bond_angstrom": 1.619}, "Nd": {"anions_around": 7.273, "median_bond_angstrom": 2.453}}, "largest_force_left_ev_angstrom": 0.061, "structure_from_learned_potential": {"lattice_angstrom": [[11.453, 0.0, 0.0], [0.0, 11.453, 0.0], [0.0, 0.0, 11.453]], "sites_fractional": [["Be", 0.1784, 0.584, 0.9232], ["Be", 0.665, 0.4837, 0.5562], ["O", 0.851, 0.012, 0.016], ["Be", 0.4238, 0.885, 0.6147], ["O", 0.6376, 0.154, 0.4588], ["O", 0.6139, 0.8001, 0.3505], ["O", 0.5329, 0.8035, 0.6291], ["Nd", 0.636, 0.9256, 0.1759], ["Nd", 0.3825, 0.6673, 0.1214], ["O", 0.187, 0.1055, 0.5333], ["Be", 0.7063, 0.2286, 0.5615], ["O", 0.0469, 0.1926, 0.3506], ["Be", 0.9566, 0.6757, 0.8498], ["O", 0.3181, 0.271, 0.8209], ["O", 0.5091, 0.6731, 0.8582], ["O", 0.4945, 0.2405, 0.9965], ["Be", 0.0479, 0.0659, 0.3063], ["Nd", 0.9065, 0.3634, 0.3925], ["O", 0.7692, 0.7755, 0.135], ["Nd", 0.9579, 0.8467, 0.1308], ["O", 0.7778, 0.003, 0.3368], ["O", 0.6548, 0.3846, 0.9315], ["O", 0.1701, 0.4505, 0.948], ["O", 0.1263, 0.684, 0.3621], ["Nd", 0.4939, 0.6646, 0.4516], ["Nd", 0.8506, 0.3487, 0.7231], ["O", 0.3172, 0.101, 0.1245], ["O", 0.1783, 0.0802, 0.9663], ["Be", 0.6063, 0.2994, 0.0399], ["O", 0.5145, 0.8022, 0.0502], ["O", 0.2177, 0.5632, 0.1785], ["Be", 0.1929, 0.4934, 0.2914], ["Be", 0.1516, 0.2162, 0.4514], ["Nd", 0.5107, 0.3729, 0.7633], ["O", 0.1073, 0.0189, 0.1899], ["Be", 0.2138, 0.6162, 0.4614], ["O", 0.734, 0.2321, 0.0659], ["O", 0.7754, 0.168, 0.8602], ["Be", 0.0724, 0.4634, 0.5457], ["Be", 0.8851, 0.9081, 0.3957], ["O", 0.8749, 0.7076, 0.7448], ["O", 0.0006, 0.6471, 0.1827], ["O", 0.6734, 0.9947, 0.7328], ["Be", 0.3828, 0.0231, 0.2135], ["O", 0.1696, 0.7938, 0.1463], ["Be", 0.5065, 0.1134, 0.9729], ["O", 0.8484, 0.896, 0.5389], ["Be", 0.1334, 0.2781, 0.2665], ["O", 0.7104, 0.364, 0.496], ["O", 0.2735, 0.5003, 0.4006], ["O", 0.401, 0.0484, 0.9116], ["O", 0.3057, 0.717, 0.5126], ["Nd", 0.1895, 0.4002, 0.738], ["Be", 0.5894, 0.7065, 0.97], ["O", 0.8979, 0.3533, 0.9349], ["Be", 0.7395, 0.3225, 0.18], ["O", 0.5204, 0.5691, 0.2674], ["O", 0.6925, 0.7867, 0.9063], ["O", 0.5229, 0.4891, 0.5594], ["Be", 0.1754, 0.1168, 0.1151], ["Be", 0.7286, 0.1261, 0.3531], ["Be", 0.7411, 0.1051, 0.9908], ["Be", 0.2008, 0.9123, 0.1922], ["O", 0.702, 0.6173, 0.5149], ["Nd", 0.9814, 0.0558, 0.5865], ["Be", 0.2617, 0.3703, 0.4537], ["O", 0.3105, 0.9238, 0.266], ["O", 0.3551, 0.5195, 0.7673], ["Nd", 0.7449, 0.6327, 0.2779], ["O", 0.5007, 0.055, 0.2618], ["O", 0.8433, 0.1983, 0.5744], ["O", 0.9168, 0.5679, 0.3854], ["O", 0.3674, 0.3249, 0.5411], ["O", 0.0804, 0.625, 0.8375], ["O", 0.4523, 0.4999, 0.9945], ["O", 0.9496, 0.4582, 0.5931], ["O", 0.1332, 0.2473, 0.1263], ["O", 0.0977, 0.8302, 0.6062], ["O", 0.087, 0.409, 0.2781], ["Nd", 0.4142, 0.1518, 0.4261], ["Be", 0.7695, 0.7128, 0.0082], ["O", 0.7361, 0.2481, 0.2982], ["Nd", 0.2102, 0.8884, 0.4519], ["Nd", 0.2336, 0.0892, 0.7571], ["Nd", 0.6687, 0.6621, 0.7244], ["O", 0.8339, 0.4229, 0.1997], ["O", 0.1339, 0.346, 0.5173], ["Nd", 0.2331, 0.7149, 0.7143], ["Nd", 0.9901, 0.162, 0.9365], ["O", 0.3383, 0.9001, 0.7181], ["O", 0.6688, 0.6069, 0.0261], ["O", 0.0682, 0.2362, 0.7605], ["O", 0.5205, 0.3508, 0.3647], ["O", 0.6164, 0.0396, 0.988], ["Nd", 0.3156, 0.3316, 0.0255], ["O", 0.6046, 0.3922, 0.1465], ["Nd", 0.0032, 0.4602, 0.0929], ["Nd", 0.6505, 0.9382, 0.5085], ["Be", 0.5395, 0.437, 0.2575], ["Be", 0.4018, 0.5857, 0.8826], ["O", 0.9055, 0.7253, 0.9642], ["O", 0.0095, 0.0096, 0.7872], ["Nd", 0.5163, 0.8933, 0.8486], ["O", 0.1406, 0.5739, 0.5765], ["Be", 0.9885, 0.6653, 0.3203], ["O", 0.0124, 0.9706, 0.391], ["Be", 0.7696, 0.3084, 0.9536], ["Be", 0.6009, 0.4868, 0.0201], ["Be", 0.6449, 0.2948, 0.3946], ["Be", 0.6911, 0.1267, 0.7594], ["O", 0.2886, 0.6597, 0.9341], ["O", 0.9013, 0.782, 0.338], ["O", 0.6406, 0.2272, 0.6847], ["O", 0.6923, 0.4714, 0.7011], ["O", 0.2505, 0.2615, 0.3522], ["Be", 0.1379, 0.6753, 0.2118], ["Nd", 0.8419, 0.9083, 0.8296], ["O", 0.4223, 0.9671, 0.5115], ["Be", 0.4649, 0.3974, 0.4855], ["Be", 0.305, 0.0609, 0.9985], ["Nd", 0.9423, 0.693, 0.5526]]}, "structure_after_r2scan": {"lattice_angstrom": [[11.38, 0.385, -0.242], [0.385, 11.238, -0.127], [-0.242, -0.127, 11.296]], "sites_fractional": [["Be", 0.1636, 0.6107, 0.9172], ["Be", 0.6588, 0.487, 0.5524], ["O", 0.8492, 0.0026, 0.0358], ["Be", 0.433, 0.9012, 0.6106], ["O", 0.6468, 0.1524, 0.4497], ["O", 0.6303, 0.7991, 0.351], ["O", 0.5443, 0.8137, 0.6228], ["Nd", 0.6427, 0.9144, 0.1673], ["Nd", 0.3712, 0.6872, 0.126], ["O", 0.176, 0.1017, 0.5472], ["Be", 0.7157, 0.2311, 0.5532], ["O", 0.0464, 0.1879, 0.3455], ["Be", 0.9528, 0.6895, 0.8441], ["O", 0.3174, 0.2949, 0.8173], ["O", 0.4929, 0.69, 0.8427], ["O", 0.4806, 0.2433, 0.0525], ["Be", 0.0436, 0.0579, 0.301], ["Nd", 0.9116, 0.3463, 0.4003], ["O", 0.77, 0.7506, 0.141], ["Nd", 0.9515, 0.8323, 0.1442], ["O", 0.7853, 0.9921, 0.3241], ["O", 0.6281, 0.3668, 0.9245], ["O", 0.1422, 0.4774, 0.9426], ["O", 0.1517, 0.6474, 0.3481], ["Nd", 0.5011, 0.6816, 0.4455], ["Nd", 0.8499, 0.3476, 0.7239], ["O", 0.3102, 0.0579, 0.1321], ["O", 0.179, 0.0731, 0.9573], ["Be", 0.5989, 0.3022, 0.0495], ["O", 0.5063, 0.8051, 0.049], ["O", 0.2377, 0.5373, 0.1685], ["Be", 0.2049, 0.4938, 0.2967], ["Be", 0.1482, 0.2086, 0.4571], ["Nd", 0.4945, 0.3855, 0.7237], ["O", 0.102, 0.0066, 0.1843], ["Be", 0.231, 0.6099, 0.4674], ["O", 0.7365, 0.2343, 0.0707], ["O", 0.7711, 0.1581, 0.8665], ["Be", 0.0562, 0.4847, 0.5274], ["Be", 0.8926, 0.9036, 0.3977], ["O", 0.8594, 0.7278, 0.7443], ["O", 0.0022, 0.6259, 0.1898], ["O", 0.6584, 0.0003, 0.7314], ["Be", 0.383, 0.9808, 0.2218], ["O", 0.1579, 0.7743, 0.1403], ["Be", 0.5008, 0.1229, 0.996], ["O", 0.853, 0.9018, 0.5368], ["Be", 0.1376, 0.2713, 0.2652], ["O", 0.7125, 0.3683, 0.4892], ["O", 0.2992, 0.4803, 0.41], ["O", 0.4017, 0.0674, 0.9157], ["O", 0.3128, 0.7179, 0.514], ["Nd", 0.1587, 0.4264, 0.7367], ["Be", 0.5793, 0.7088, 0.9616], ["O", 0.8826, 0.3479, 0.9347], ["Be", 0.7442, 0.3301, 0.1826], ["O", 0.5092, 0.584, 0.2641], ["O", 0.6829, 0.7929, 0.9115], ["O", 0.5134, 0.5009, 0.5438], ["Be", 0.1736, 0.1026, 0.1126], ["Be", 0.7387, 0.1214, 0.3455], ["Be", 0.7411, 0.104, 0.0077], ["Be", 0.1958, 0.8936, 0.1884], ["O", 0.7012, 0.6152, 0.5105], ["Nd", 0.9881, 0.0434, 0.6017], ["Be", 0.2594, 0.3563, 0.464], ["O", 0.3127, 0.878, 0.2654], ["O", 0.34, 0.532, 0.7647], ["Nd", 0.7625, 0.6295, 0.3019], ["O", 0.4996, 0.0221, 0.2683], ["O", 0.8562, 0.2027, 0.564], ["O", 0.9615, 0.5481, 0.4225], ["O", 0.381, 0.3201, 0.5447], ["O", 0.0801, 0.6546, 0.8108], ["O", 0.4506, 0.5193, 0.9938], ["O", 0.9654, 0.467, 0.632], ["O", 0.1277, 0.2386, 0.1223], ["O", 0.1029, 0.842, 0.603], ["O", 0.1005, 0.4064, 0.2792], ["Nd", 0.4341, 0.1602, 0.4088], ["Be", 0.7674, 0.702, 0.0057], ["O", 0.7431, 0.2467, 0.2962], ["Nd", 0.2212, 0.9028, 0.461], ["Nd", 0.2427, 0.1192, 0.761], ["Nd", 0.6675, 0.6676, 0.7268], ["O", 0.8386, 0.4259, 0.2181], ["O", 0.1294, 0.3488, 0.5165], ["Nd", 0.2489, 0.7263, 0.7144], ["Nd", 0.9871, 0.1526, 0.9378], ["O", 0.3428, 0.9159, 0.7086], ["O", 0.6715, 0.5993, 0.9924], ["O", 0.0619, 0.2369, 0.7682], ["O", 0.516, 0.3563, 0.3496], ["O", 0.6167, 0.0441, 0.997], ["Nd", 0.3171, 0.374, 0.0193], ["O", 0.6155, 0.4096, 0.1453], ["Nd", 0.0018, 0.4433, 0.0959], ["Nd", 0.6544, 0.9407, 0.4995], ["Be", 0.537, 0.4499, 0.2495], ["Be", 0.3949, 0.5997, 0.8813], ["O", 0.9051, 0.7209, 0.9664], ["O", 0.9856, 0.0028, 0.7958], ["Nd", 0.514, 0.9069, 0.847], ["O", 0.1481, 0.579, 0.5739], ["Be", 0.0115, 0.6399, 0.3328], ["O", 0.0188, 0.9612, 0.3863], ["Be", 0.7555, 0.2962, 0.9461], ["Be", 0.5982, 0.4877, 0.0073], ["Be", 0.6459, 0.3019, 0.3854], ["Be", 0.6853, 0.1316, 0.7577], ["O", 0.2785, 0.6765, 0.9338], ["O", 0.9152, 0.7629, 0.3545], ["O", 0.6519, 0.2337, 0.6744], ["O", 0.6823, 0.4747, 0.6986], ["O", 0.2499, 0.2414, 0.362], ["Be", 0.1415, 0.6502, 0.2013], ["Nd", 0.8216, 0.9186, 0.8449], ["O", 0.4233, 0.9796, 0.5032], ["Be", 0.4344, 0.4217, 0.461], ["Be", 0.3056, 0.0536, 0.9994], ["Nd", 0.9568, 0.7075, 0.5724]]}, "run_times": ["r²SCAN and HSE06 on the channel's crystal in our DFT code (8 atoms): 28 s on 16 vCPUs (AMD EPYC).", "melt, quench and vibrations of the glass with PET-MAD, 6 runs (121 atoms): 1,303 to 3,117 s each on 4 vCPUs (AMD EPYC, Intel Xeon).", "r²SCAN relaxation of the glass in our DFT code, 6 runs (121 atoms): 171 to 820 s each on 16 vCPUs (AMD EPYC, Intel Xeon).", "levels of the glass in our DFT code, once with HSE06 and twice with dielectric-dependent PBE0, 6 runs (121 atoms): 179 to 429 s each on 16 vCPUs (AMD EPYC, Intel Xeon).", "melt and quench of the insulator on the channel with PET-MAD, 10 runs (265 atoms): 615 to 1,478 s each on 16 vCPUs (AMD EPYC, Intel Xeon).", "r²SCAN relaxation of the stack in our DFT code, 10 runs (265 atoms): 274 to 364 s each on 16 vCPUs (AMD EPYC, Intel Xeon)."]}